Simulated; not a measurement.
{"formula": "KLaPdO3", "space_group": "C2/m", "property": "phonon spectrum", "method": {"name": "harmonic phonons by finite displacements in r²SCAN", "program": "The DFT code for the forces and phonopy 4.13 for the interpolation, with our own scripts for the force constants and sums", "known_error": "In our tests of r²SCAN on insulators without moments, the highest optical frequency at Γ, without any longitudinal shift, was typically 1.3% from the measured one (91 crystals) and the entropy at 298 K 1.2% (62), with nine in ten within about 6 and 4%, but one soft polar mode was 30% too low."}, "notes": ["The force constants are from frozen waves at 6 distinct wavevectors, on a superlattice that is at least 7 Å across.", "The LO–TO splitting is from Born charges and ε∞ found by perturbation theory with r²SCAN.", "The optical frequencies at Γ are without the shift of the longitudinal modes.", "On a superlattice under 10 Å across the displacements may be off by 5% or more, since it has few of the long waves on which they rest.", "The sums over the modes are given whether or not the crystal survives to each temperature, and leave out anharmonicity and thermal expansion.", "An instability between the calculated wavevectors could be missed, as could a weak one to a uniform strain.", "The Debye temperature is that of a Debye spectrum with the same mean frequency, and can lie far from the usual one, which rests on the sound waves.", "The dispersion's lines are in the reciprocal axes of the conventional cell, and run from Γ up to the wave that doubles the primitive cell. A point with * is interpolated, which is least sure for the lowest branches, and can make a real mode imaginary. At ζ = 0 the longitudinal modes have their shift for that direction. On a superlattice under 10 Å across, a low mode with * can be off by half or more, as one was in our test of HfVGe.", "Wavevectors q are in the reciprocal axes of the conventional cell."], "caution": "The crystal's structure or ground state is in some doubt; see the notes after the results.", "values": {"has_imaginary_modes": false, "highest_frequency_cm-1": 689, "optical_frequencies_at_gamma_cm-1": [87, 93, 98, 100, 104, 113, 124, 128, 130, 136, 147, 169, 171, 179, 188, 216, 255, 255, 263, 280, 284, 309, 311, 328, 340, 349, 362, 453, 475, 522, 527, 601, 607], "highest_longitudinal_frequency_at_gamma_cm-1": 689, "frequencies_at_zone_boundary_cm-1": {"q = (0, 0, 1/2)": [36, 38, 62, 71, 83, 101, 103, 108, 116, 119, 125, 138, 143, 145, 170, 178, 185, 187, 232, 256, 263, 271, 278, 280, 314, 321, 323, 338, 365, 383, 469, 476, 525, 525, 601, 607], "q = (1/2, 1/2, 0)": [51, 87, 95, 110, 117, 122, 124, 129, 138, 140, 145, 150, 152, 169, 181, 181, 189, 193, 213, 219, 250, 258, 265, 277, 301, 302, 311, 344, 403, 409, 472, 486, 518, 520, 673, 683], "q = (1, 0, 0)": [53, 62, 69, 77, 95, 96, 104, 104, 117, 124, 132, 132, 141, 147, 159, 160, 174, 182, 209, 244, 255, 264, 287, 290, 316, 322, 325, 338, 351, 368, 483, 509, 549, 582, 601, 607], "q = (1/2, 1/2, 1/2)": [63, 95, 96, 111, 118, 122, 127, 130, 136, 141, 145, 145, 151, 170, 180, 181, 188, 191, 218, 223, 243, 252, 277, 286, 294, 300, 315, 349, 398, 403, 477, 482, 517, 518, 675, 680], "q = (1, 0, 1/2)": [66, 70, 70, 78, 86, 94, 109, 113, 119, 125, 131, 137, 143, 145, 153, 163, 167, 182, 243, 246, 263, 269, 269, 285, 315, 323, 334, 338, 352, 354, 502, 507, 536, 558, 601, 607]}, "dispersion_cm-1": {"(ζ, 0, 0)": {"ζ = 0": [0, 0, 0, 87, 93, 97, 100, 103, 113, 124, 128, 130, 137, 147, 171, 177, 188, 194, 216, 255, 257, 263, 280, 294, 311, 317, 328, 340, 361, 362, 475, 511, 527, 601, 605, 607], "ζ = 1/2*": [29, 40, 73, 82, 88, 97, 99, 107, 109, 117, 128, 130, 139, 148, 167, 172, 182, 191, 209, 249, 256, 264, 284, 292, 314, 316, 331, 339, 348, 373, 475, 511, 536, 595, 601, 607], "ζ = 1": [53, 62, 69, 77, 95, 96, 104, 104, 117, 124, 132, 132, 141, 147, 159, 160, 174, 182, 209, 244, 255, 264, 287, 290, 316, 322, 325, 338, 351, 368, 483, 509, 549, 582, 601, 607]}, "(0, ζ, 0)": {"ζ = 0": [0, 0, 0, 87, 93, 98, 100, 103, 113, 124, 130, 136, 147, 167, 169, 171, 179, 188, 216, 255, 255, 263, 282, 284, 309, 328, 340, 347, 349, 362, 453, 475, 522, 527, 601, 689], "ζ = 1/2*": [52, 87, 95, 108, 121, 124, 127, 129, 135, 140, 142, 150, 152, 168, 175, 180, 187, 198, 218, 219, 243, 256, 271, 277, 297, 307, 311, 344, 403, 410, 471, 484, 519, 521, 673, 683], "ζ = 1": [53, 62, 69, 77, 95, 96, 104, 104, 117, 124, 132, 132, 141, 147, 159, 160, 174, 182, 209, 244, 255, 264, 287, 290, 316, 322, 325, 338, 351, 368, 483, 509, 549, 582, 601, 607]}, "(0, 0, ζ)": {"ζ = 0": [0, 0, 0, 87, 93, 97, 100, 103, 113, 124, 128, 130, 147, 152, 171, 174, 188, 189, 216, 255, 263, 265, 280, 284, 311, 327, 328, 340, 362, 383, 469, 475, 523, 527, 601, 607], "ζ = 1/4*": [23, 26, 41, 79, 91, 98, 101, 105, 115, 120, 127, 134, 146, 148, 170, 175, 185, 191, 222, 256, 263, 269, 280, 281, 313, 324, 326, 339, 364, 383, 469, 476, 523, 526, 601, 607], "ζ = 1/2": [36, 38, 62, 71, 83, 101, 103, 108, 116, 119, 125, 138, 143, 145, 170, 178, 185, 187, 232, 256, 263, 271, 278, 280, 314, 321, 323, 338, 365, 383, 469, 476, 525, 525, 601, 607]}}, "density_of_states": {"bin_width_cm-1": 40, "percent_of_modes": [0, 4, 14, 18, 12, 7, 7, 10, 6, 4, 1, 3, 5, 3, 0, 2, 3, 1]}, "mean_frequency_cm-1": 256, "mean_frequency_by_element_cm-1": {"K": 135, "La": 135, "Pd": 189, "O": 360}, "debye_temperature_of_the_mean_frequency_K": 492, "widest_gap_cm-1": 42, "branch_groups": [{"branches": 30, "range_cm-1": [0, 411], "kinetic_energy_percent": {"O": 41, "K": 20, "La": 20, "Pd": 19}}, {"branches": 6, "range_cm-1": [453, 689], "kinetic_energy_percent": {"O": 93}}], "zero_point_energy_meV_per_atom": 47.7, "vibrational_free_energy_meV_per_atom": {"50 K": 47, "100 K": 45, "200 K": 31, "298 K": 8, "600 K": -102, "1000 K": -306}, "vibrational_entropy_J_per_K_mol_atoms": {"50 K": 2.2, "100 K": 7.8, "200 K": 18.4, "298 K": 26.5, "600 K": 42.5, "1000 K": 54.9}, "isochoric_heat_capacity_J_per_K_mol_atoms": {"50 K": 4.9, "100 K": 11.7, "200 K": 18.6, "298 K": 21.4, "600 K": 23.9, "1000 K": 24.6}, "isochoric_specific_heat_at_298_K_J_per_g_K": 0.387, "mean_on_site_force_constant_N_per_m": {"K": 44, "La": 186, "Pd": 311, "O": 143}, "rms_displacement_along_one_axis_at_298_K_Å": {"K": 0.114, "La": 0.077, "Pd": 0.07, "O": 0.096}, "rms_displacement_along_one_axis_at_0_K_Å": {"K": 0.058, "La": 0.034, "Pd": 0.034, "O": 0.061}, "rms_displacement_by_axis_at_298_K_Å": {"K": {"a": 0.107, "b": 0.127, "c": 0.107}, "La": {"a": 0.064, "b": 0.07, "c": 0.093}, "Pd": {"a": 0.064, "b": 0.058, "c": 0.085}, "O": {"a": 0.089, "b": 0.084, "c": 0.112}}}, "structure": {"cell": {"a": 13.437, "b": 3.987, "c": 7.455, "beta": 105.69}, "sites": [["K", "4i", 0.1415, 0, 0.0654], ["La", "4i", 0.1504, 0, 0.5843], ["Pd", "4i", 0.4935, 0, 0.728], ["O", "4i", 0.0069, 0, 0.3028], ["O", "4i", 0.3338, 0, 0.6375], ["O", "4i", 0.3492, 0, 0.2132]], "relaxed_in": "r²SCAN", "starting_structure": "a measured one from the Crystallography Open Database"}, "ground_state": {"method": "r²SCAN", "program": "dft", "energy_above_hull_meV_per_atom": 0, "magnetic_order": "none"}, "notes_on_the_results": {"notes": ["The zone's boundary is listed only where a wave doubles the cell. The softest mode there has 54% of its kinetic energy on La, 31% on Pd and 14% on O, and moves the atoms mostly along b. La moves furthest.", "The remaining notes are on the crystal's structure and ground state.", "In our tests on compounds of Rh, Ir, Pd, Pt or Au with oxygen or a halogen, so narrow a gap in r²SCAN was typically 45 to 65% narrower than HSE06's, which may itself be too wide."]}, "run_times": {"this_property": ["r²SCAN single point, 97 runs: from 12 s (12 atoms, 288 k-points) to 49 s (24 atoms, 144 k-points) on 16 vCPUs (AMD EPYC), summing to 51 min.", "r²SCAN DFPT permittivity and Born charges with their ground state (12 atoms, 128 k-points, further k-points of its own for the field's response): 2.0 min on 16 vCPUs (AMD EPYC).", "phonopy, phonon spectrum and thermal properties from given force constants (12 atoms): 4 s on 4 vCPUs (AMD EPYC).", "phonopy, phonon density of states from given force constants (12 atoms): 2 s on 4 vCPUs (AMD EPYC).", "phonopy, phonon dispersion from given force constants (12 atoms): 1 s on 4 vCPUs (AMD EPYC).", "Together these used 14 vCPU-hours."]}}